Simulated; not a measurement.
{"formula": "Fe3P", "space_group": "I-4", "property": "the elastic constants, and the bulk, shear and Young's moduli", "method": {"name": "small strains, starting from the crystal as relaxed in revPBE", "program": "our DFT code", "run_in": "revPBE", "as_run": ["Our DFT code strained the relaxed crystal, in revPBE."], "in_general": "The cell is strained slightly along each independent direction, its atoms are relaxed, and the elastic constants are read from the stresses, in the ground state's own method and magnetic order. The moduli are Hill's means for a dense polycrystal at 0 K. They say how a perfect crystal gives at first, and nothing of when it yields or breaks. Our DFT code, VASP or ABINIT gives the forces and stresses, and our own scripts fit the constants to them. Outside our DFT code they also relax the atoms, and they correct VASP's stress for its cutoff."}, "notes": ["Our DFT code strained the relaxed crystal, in revPBE."], "values": {"bulk_modulus_in_GPa": 169, "shear_modulus_in_GPa": 67, "Young's_modulus_in_GPa": 177}, "structure": {"cell": {"a": 9.113, "c": 4.403}, "sites": [["Fe", "8g", 0.0305, 0.137, 0.2416], ["Fe", "8g", 0.0792, 0.6056, 0.0146], ["Fe", "8g", 0.1697, 0.7198, 0.4916], ["P", "8g", 0.0449, 0.2088, 0.7445]], "relaxed_in": "revPBE", "starting_structure": "a calculated one from the Materials Project"}, "notes_on_the_results": {"notes": ["Elastic constants in GPa (atoms relaxed under strains of about 2%, x along a and y in the plane of a and b): C₁₁ = 221, C₁₂ = 152, C₁₃ = 125, C₃₃ = 271, C₄₄ = 82.6, C₆₆ = 90.7, C₁₆ = 13.6.", "A polycrystal, by Hill's mean: bulk modulus 169 GPa, shear modulus 66.7 GPa, Young's modulus 177 GPa, Poisson's ratio 0.33."]}, "run_times": {"this_calculation": ["Our DFT code, revPBE relaxation in a fixed cell for the elastic constants, 5 runs (16 atoms, 11×11×11 k-mesh, spin-polarised): from 5.3 min (3 steps) to 52 min (7 steps) on 16 vCPUs, summing to 2.2 h."]}}